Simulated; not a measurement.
{"material": "amorphous SiO₂/largely crystalline HfO₂ with an oxide layer of 50% Li and 50% Sc", "family": "dipole layers between amorphous silica and largely crystalline hafnia", "design": {"dopant": "Sc", "codopant": "Li", "share": 50}, "added_cations_1e14_per_cm2": {"Li": 3.63, "Sc": 3.63}, "method": "Learned potentials made this structure. NEP89 quenched the two films, and PET-MAD relaxed them, and then, with every mass set to 25 u, melted the middle of the stack at 5000 K, held it at 3200 K for 4.5 ps, cooled it to 1400 K in 9 ps and then to 100 K, and relaxed it. r²SCAN at 500 eV (PAW, Γ point, dipole correction) then relaxed it for up to 12 steps, towards 0.12 eV/Å. Atoms tagged 0 stayed where the potentials put them, and those tagged 2 moved as one body. The undoped stacks' and crystalline oxides' values were calculated beforehand in the DFT code, with the same PAW files. A threshold shift is the vacuum step of a blank, which is the same stack with a layer of HfO₂, less this stack's.", "check_against_measurements": "This method missed its check: for six elements, differences between mean shifts were 0.32 V off, where 0.25 was allowed and predicting no change gives 0.44. That supports a large change's direction, and not its size. The other quantities are unchecked. No measured shift was compared for Li. Measured with Sc alone, in other stacks: −0.05 V for a whole film of its oxide, with fixed charge taken out (Adachi et al., ECS Transactions 11(4), 157, 2007).", "limits": "There is no silicon channel, gate metal or fixed charge, and the layer was put at the interface by hand. The potentials have no explicit long-range electrostatics. PET-MAD's energies favour large dipoles more than r²SCAN's do, so it probably exaggerates differences between layers. The slab's free faces can set its gap. The melt's height is fixed by an assumed volume for each oxide, which the added thickness mostly repeats.", "note": "This is one small glass. Its step scatters from glass to glass by 0.6 to 1.2 V, depending on the layer, so only the mean of many is a prediction. A state's shares are as the DFT code divides it among the atoms, and another division would give other shares.", "zero_of_the_shifts": "The blank only adds HfO₂ to HfO₂, which should shift nothing, yet its vacuum step lies 0.26 ± 0.05 V from that of the stack with no layer, for an unknown cause. So the zero of these shifts is unsure by about that much, and those from the blank were mostly more negative than the measured ones.", "threshold_shift_of_all_cells_V": {"mean": -0.654, "standard_error": 0.082, "cells": 128, "mean_from_the_stack_with_no_layer": -0.389}, "r2SCAN": {"vacuum_step_hafnia_less_silica_eV": -1.557, "slab_gap_eV": 3.996, "highest_filled_state_shares": {"Si": 0.03, "O": 0.95, "Hf": 0.01, "Li": 0.0, "Sc": 0.02}, "lowest_empty_state_shares": {"Si": 0.0, "O": 0.41, "Hf": 0.56, "Li": 0.0, "Sc": 0.03}, "threshold_shift_V": -0.284, "largest_force_left_eV_per_angstrom": 0.056, "dopants": {"Li": {"effective_coordination_number": 2.97, "oxygen_bond_angstrom": 1.94, "share_of_its_oxygens_on_Si": 0.64, "share_of_its_oxygens_on_Hf": 0.36}, "Sc": {"effective_coordination_number": 4.93, "oxygen_bond_angstrom": 2.071, "share_of_its_oxygens_on_Si": 0.58, "share_of_its_oxygens_on_Hf": 0.58}}, "Si_O_Si_bridges": 39, "oxygens_on_one_Si": 18, "O_O_bonds": 0}, "structure_from_the_learned_potentials": {"cell_angstrom": [10.5, 10.5, 28.0], "elements": "Si O O O O Si Si O O O Si O Si O O Si Si O Si Si O O O O O O O Si O O Si O O O O O O O Si O Si Si O O Si O Si O O O O Si O O O O Si O O O Si O O Si O O Si O O Si Si Si O O O O Hf O O Hf Hf O O O O O Hf O O O O O Hf O O O Hf O O O O O O Hf O O Hf Hf Hf O O O O O Hf O O Hf Hf Hf O O Hf O O Hf O O O O Hf Hf O O Hf O Hf O Hf Hf O Hf Hf O O O O O Li Li Li O Sc O Li Sc O Sc Sc O", "tags": "1111101001001000110101010100110100111100100110101001001000011110010110111121112112111211121211222122111121221212211111122222212121221122221222221111111111111111", "positions_angstrom": [[7.823, 2.928, 12.81], [9.477, 8.953, 14.995], [4.167, 2.432, 12.158], [8.327, 0.188, 10.357], [7.404, 7.092, 13.943], [1.683, 9.349, 5.944], [9.23, 6.798, 9.684], [3.358, 4.165, 8.54], [4.925, 0.256, 5.702], [8.488, 8.044, 10.393], [9.61, 0.079, 6.128], [5.833, 0.377, 8.168], [4.921, 2.647, 10.708], [0.012, 7.313, 8.82], [5.95, 8.423, 5.372], [5.747, 9.278, 8.438], [7.761, 1.682, 10.0], [2.406, 9.095, 13.855], [7.364, 8.308, 6.216], [4.79, 2.277, 13.654], [2.105, 6.207, 7.787], [7.733, 4.562, 12.954], [8.967, 1.576, 5.95], [8.991, 2.298, 13.74], [4.511, 8.769, 7.493], [5.523, 8.864, 9.946], [7.072, 8.589, 7.8], [4.584, 9.181, 5.899], [8.236, 2.654, 11.238], [1.306, 1.041, 12.286], [1.116, 0.447, 8.249], [5.285, 4.177, 10.595], [8.209, 4.13, 6.64], [3.106, 8.949, 5.221], [9.61, 6.011, 14.187], [1.401, 6.476, 12.264], [6.15, 1.7, 10.271], [8.035, 9.309, 12.702], [8.014, 2.541, 6.872], [8.266, 6.064, 8.541], [8.795, 9.398, 11.256], [0.682, 6.831, 7.416], [0.907, 7.991, 6.337], [4.08, 0.919, 14.225], [8.119, 8.698, 14.208], [1.533, 2.036, 8.234], [3.838, 9.828, 14.031], [8.243, 2.182, 8.444], [1.542, 4.939, 10.106], [2.145, 10.183, 7.256], [6.48, 2.259, 6.465], [1.253, 10.201, 11.343], [10.131, 0.107, 7.686], [10.202, 5.732, 6.76], [6.906, 9.152, 15.194], [7.892, 6.78, 6.047], [8.597, 5.654, 6.991], [3.987, 2.076, 7.274], [8.492, 9.428, 5.809], [9.722, 5.775, 10.846], [0.672, 5.288, 11.449], [3.764, 6.405, 9.904], [6.406, 2.29, 13.377], [5.31, 1.259, 6.906], [0.48, 10.253, 5.25], [3.582, 2.054, 9.903], [3.064, 2.584, 8.472], [1.075, 0.162, 9.795], [4.925, 9.196, 12.996], [2.675, 5.5, 9.107], [0.227, 6.124, 15.354], [8.06, 5.566, 14.18], [5.543, 5.622, 17.025], [4.253, 3.504, 14.539], [2.026, 9.179, 20.965], [9.044, 0.312, 16.935], [7.288, 9.629, 17.228], [5.514, 0.338, 17.172], [9.025, 9.179, 20.964], [4.001, 4.588, 16.174], [1.917, 0.988, 18.673], [3.777, 8.852, 22.778], [3.784, 10.475, 19.138], [5.844, 8.387, 17.922], [1.968, 10.058, 17.142], [2.022, 1.206, 20.764], [2.023, 6.248, 18.673], [3.486, 7.607, 18.193], [1.489, 5.315, 14.759], [5.525, 3.927, 20.964], [3.328, 2.333, 18.255], [9.026, 3.93, 20.967], [3.978, 9.372, 17.392], [8.926, 3.083, 17.176], [3.775, 1.16, 22.718], [0.274, 6.412, 22.728], [3.777, 10.291, 21.247], [4.153, 6.829, 12.752], [7.276, 6.41, 22.723], [2.027, 3.93, 20.962], [10.025, 5.574, 16.72], [7.469, 10.498, 19.08], [3.838, 5.321, 19.212], [5.228, 1.732, 18.554], [0.278, 3.601, 22.777], [0.598, 7.679, 18.293], [5.525, 7.706, 22.354], [0.275, 10.293, 21.248], [5.352, 6.613, 18.692], [7.274, 3.601, 22.779], [0.29, 5.174, 19.137], [0.275, 8.854, 22.777], [9.023, 1.207, 20.767], [2.237, 4.802, 17.216], [2.4, 7.022, 13.895], [7.124, 2.591, 18.816], [0.112, 10.453, 19.102], [8.97, 1.468, 18.661], [0.428, 3.721, 17.102], [9.025, 7.707, 22.355], [9.027, 6.458, 20.77], [3.777, 6.41, 22.726], [5.525, 2.455, 22.353], [5.523, 1.206, 20.767], [0.275, 1.16, 22.72], [7.132, 4.138, 17.365], [7.274, 8.852, 22.778], [5.414, 3.174, 17.016], [5.523, 6.454, 20.77], [4.295, 9.064, 15.439], [9.026, 2.455, 22.353], [2.025, 7.708, 22.358], [7.554, 4.885, 15.523], [7.329, 5.552, 18.91], [0.276, 5.045, 21.255], [5.526, 9.177, 20.962], [3.776, 5.044, 21.253], [7.276, 1.159, 22.725], [0.016, 9.061, 16.864], [7.276, 5.042, 21.252], [2.024, 6.458, 20.773], [2.026, 2.455, 22.35], [7.277, 10.293, 21.25], [3.775, 3.601, 22.778], [0.438, 2.398, 18.579], [10.36, 9.417, 11.651], [0.703, 3.872, 12.231], [0.949, 7.568, 15.614], [2.196, 2.418, 11.313], [9.174, 1.842, 15.631], [5.473, 5.531, 9.417], [2.566, 9.296, 11.246], [0.466, 2.43, 13.525], [0.635, 2.58, 15.533], [4.205, 5.336, 11.599], [4.134, 8.222, 11.178], [8.717, 8.193, 17.55], [9.349, 6.596, 18.636], [5.369, 7.618, 14.312], [3.948, 6.368, 15.182]]}, "structure_after_r2SCAN": {"cell_angstrom": [10.5, 10.5, 28.0], "elements": "Si O O O O Si Si O O O Si O Si O O Si Si O Si Si O O O O O O O Si O O Si O O O O O O O Si O Si Si O O Si O Si O O O O Si O O O O Si O O O Si O O Si O O Si O O Si Si Si O O O O Hf O O Hf Hf O O O O O Hf O O O O O Hf O O O Hf O O O O O O Hf O O Hf Hf Hf O O O O O Hf O O Hf Hf Hf O O Hf O O Hf O O O O Hf Hf O O Hf O Hf O Hf Hf O Hf Hf O O O O O Li Li Li O Sc O Li Sc O Sc Sc O", "tags": "1111101001001000110101010100110100111100100110101001001000011110010110111121112112111211121211222122111121221212211111122222212121221122221222221111111111111111", "positions_angstrom": [[7.914, 2.736, 12.778], [9.592, 8.683, 14.935], [4.246, 2.264, 12.132], [8.349, 0.084, 10.303], [7.528, 6.876, 13.838], [1.683, 9.349, 5.944], [9.245, 6.749, 9.683], [3.358, 4.165, 8.54], [4.925, 0.256, 5.702], [8.474, 7.961, 10.401], [9.61, 0.079, 6.128], [5.833, 0.377, 8.168], [4.967, 2.544, 10.682], [0.012, 7.313, 8.82], [5.95, 8.423, 5.372], [5.747, 9.278, 8.438], [7.804, 1.592, 9.969], [2.525, 8.843, 13.825], [7.364, 8.308, 6.216], [4.901, 2.035, 13.6], [2.105, 6.207, 7.787], [7.754, 4.366, 12.888], [8.967, 1.576, 5.95], [9.105, 2.168, 13.716], [4.511, 8.769, 7.493], [5.536, 8.855, 9.943], [7.072, 8.589, 7.8], [4.584, 9.181, 5.899], [8.34, 2.505, 11.214], [1.386, 0.907, 12.293], [1.116, 0.447, 8.249], [5.321, 4.072, 10.558], [8.209, 4.13, 6.64], [3.106, 8.949, 5.221], [9.714, 5.746, 14.102], [1.427, 6.331, 12.257], [6.204, 1.606, 10.279], [8.102, 9.202, 12.694], [8.014, 2.541, 6.872], [8.266, 6.064, 8.541], [8.819, 9.317, 11.227], [0.682, 6.831, 7.416], [0.907, 7.991, 6.337], [4.198, 0.676, 14.168], [8.231, 8.479, 14.141], [1.533, 2.036, 8.234], [3.95, 9.587, 13.982], [8.243, 2.182, 8.444], [1.519, 4.925, 10.046], [2.145, 10.183, 7.256], [6.48, 2.259, 6.465], [1.29, 10.101, 11.311], [10.131, 0.107, 7.686], [10.202, 5.732, 6.76], [7.018, 8.87, 15.149], [7.892, 6.78, 6.047], [8.597, 5.654, 6.991], [3.987, 2.076, 7.274], [8.492, 9.428, 5.809], [9.722, 5.704, 10.833], [0.672, 5.184, 11.41], [3.8, 6.349, 9.901], [6.516, 2.042, 13.324], [5.31, 1.259, 6.906], [0.48, 10.253, 5.25], [3.609, 2.01, 9.876], [3.064, 2.584, 8.472], [1.12, 0.143, 9.792], [5.037, 8.984, 12.934], [2.675, 5.5, 9.107], [0.329, 5.829, 15.271], [8.157, 5.346, 14.102], [5.722, 5.337, 16.941], [4.381, 3.242, 14.514], [2.211, 8.852, 20.865], [9.206, 0.027, 16.857], [7.46, 9.327, 17.147], [5.693, 0.039, 17.092], [9.209, 8.852, 20.863], [4.164, 4.314, 16.137], [2.095, 0.684, 18.57], [3.961, 8.526, 22.678], [3.958, 10.172, 19.048], [6.02, 8.088, 17.854], [2.15, 9.751, 17.06], [2.206, 0.879, 20.663], [2.202, 5.948, 18.582], [3.669, 7.289, 18.094], [1.573, 5.007, 14.66], [5.71, 3.6, 20.864], [3.496, 2.037, 18.162], [9.211, 3.604, 20.867], [4.157, 9.065, 17.318], [9.089, 2.791, 17.092], [3.96, 0.833, 22.618], [0.459, 6.085, 22.628], [3.962, 9.965, 21.147], [4.215, 6.646, 12.698], [7.46, 6.084, 22.623], [2.211, 3.604, 20.862], [10.144, 5.28, 16.642], [7.64, 10.194, 19.0], [4.019, 5.002, 19.108], [5.406, 1.432, 18.46], [0.463, 3.274, 22.677], [0.772, 7.366, 18.213], [5.71, 7.379, 22.254], [0.459, 9.967, 21.148], [5.532, 6.312, 18.603], [7.459, 3.274, 22.679], [0.47, 4.857, 19.041], [0.459, 8.527, 22.677], [9.208, 0.88, 20.667], [2.379, 4.527, 17.118], [2.497, 6.77, 13.863], [7.3, 2.29, 18.734], [0.295, 10.124, 18.995], [9.133, 1.177, 18.571], [0.58, 3.437, 17.041], [9.209, 7.38, 22.254], [9.211, 6.131, 20.669], [3.961, 6.084, 22.626], [5.709, 2.128, 22.253], [5.708, 0.879, 20.667], [0.46, 0.834, 22.62], [7.3, 3.847, 17.277], [7.458, 8.525, 22.678], [5.591, 2.88, 16.945], [5.708, 6.127, 20.67], [4.434, 8.796, 15.366], [9.21, 2.128, 22.253], [2.209, 7.381, 22.257], [7.687, 4.654, 15.451], [7.504, 5.238, 18.831], [0.46, 4.719, 21.154], [5.711, 8.85, 20.861], [3.961, 4.717, 21.152], [7.461, 0.832, 22.624], [0.181, 8.78, 16.811], [7.461, 4.716, 21.152], [2.209, 6.131, 20.672], [2.21, 2.128, 22.249], [7.461, 9.966, 21.15], [3.96, 3.274, 22.677], [0.603, 2.082, 18.49], [10.391, 9.325, 11.587], [0.73, 3.732, 12.118], [1.061, 7.266, 15.554], [2.258, 2.266, 11.288], [9.349, 1.559, 15.555], [5.433, 5.381, 9.312], [2.586, 9.178, 11.204], [0.579, 2.331, 13.484], [0.796, 2.289, 15.487], [4.27, 5.219, 11.532], [4.171, 8.118, 11.138], [8.894, 7.907, 17.498], [9.522, 6.292, 18.544], [5.476, 7.36, 14.215], [4.079, 6.076, 15.121]]}, "run_times": ["melt and quench of 2 cells with the learned potential PET-MAD, 64 runs (160 atoms): 2,253 to 5,041 s each on 4 vCPUs (AMD EPYC, Intel Xeon).", "r²SCAN relaxation, 128 runs (160 atoms): 98 to 742 s each on 16 vCPUs (AMD EPYC, Intel Xeon).", "HSE06 single point, 4 runs (160 atoms): 437 to 565 s each on 16 vCPUs (AMD EPYC)."]}